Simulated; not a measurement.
{"title": "On bare monoclinic HfO₂(-111), CF₄ hands one F to one Hf atom, while the rest of it bonds to an O atom", "sort": "barrier of a ligand's transfer to an oxide", "process": "A model of a step in thermal atomic layer etching. Materials and reagents are varied systematically, so this pair needn't be a known or workable etch.", "equation": "O* + CF₄ → O–CF₃* + F*", "notation": "A star marks what is bound to the surface. Each gas is the one written molecule, though some would condense or form dimers, as those of Al and Ga do strongly.", "surface": "bare monoclinic HfO₂(-111). The reacting atom is one of the top Hf atoms, chosen for its low coordination. It starts with 6 O as neighbours. Only paths that hand the ligand to that atom were searched.", "series": [{"series": "On oxides, CF₄ hands one F to a metal atom, while the rest of it bonds to an O atom", "what_changes": "the surface", "here": "bare monoclinic HfO₂(-111)"}, {"series": "On bare monoclinic HfO₂(-111), a reagent hands one F to one Hf atom, while the rest of it bonds to an O atom", "what_changes": "the reagent", "here": "CF₄"}, {"series": "On bare monoclinic HfO₂(-111), MF₄ hands one F to one Hf atom, while the rest of it bonds to an O atom", "what_changes": "the central atom M", "here": "C"}], "method": {"slab": "The slab was cut from the bulk crystal, with 3 trilayers, of which the lowest is held. Its back is bare and relaxed. For this record DFT relaxed all but the 36 held atoms of the slab's 108 (Hf₃₆O₇₂), in a periodic cell of 11.87 by 12.09 Å at 114° (1.31 nm²) that is 25 Å high.", "dft": "Plane-wave PAW DFT, with a cutoff of 570 eV (around which the plane waves fade out), the Γ point alone, Gaussian smearing of 0.02 eV and a dipole correction. Each gas is one molecule in a box, at the same cutoff. Structures were converged on r²SCAN+rVV10's own forces, to 0.03 eV/Å unless a doubt says otherwise, by our optimiser, in which a learned potential only chooses the next point. Each energy is then a single point with a search for lower electronic states, magnetic ones included. The values in HSE06-D3(BJ), rev-vdW-DF2, RPBE and ωB97M-V are such single points on r²SCAN+rVV10's structures, and not those methods' own minima or saddles. RPBE has no dispersion term, so can put a state that dispersion binds, as it does a large adsorbed molecule, far too high.", "search": "Paths were searched with the potential PET-MAD (PET-MAD-S 1.6, learned from r²SCAN without spin), with D3(BJ) added. From 32 choices of reacting atoms it relaxed 245 poses with the bonds half made, tried to climb from 32 of them to saddles, and drove the bonds from 20 other starts, and found 16 paths, repeats included. The choices were of these sorts: C goes to a bridging O of the same Hf atom; C goes to a bridging O that isn't bonded to that Hf atom. 3 of the lowest paths were then tried in DFT. The record gives one that runs downhill from the gas if there is one, and otherwise the lowest, preferring those without side reactions. Each saddle has a negative curvature in DFT, and was followed down on both sides. A lower path, or another reaction altogether, may exist. Any barrier between the gas and the path's start wasn't searched for in DFT.", "zero_point_terms": "They are harmonic, from the vibrations of 13 atoms at and around the reacting bonds, with all the others held.", "warnings": "The optimiser's points go through the program's interface for dynamics, which can warn of a trajectory's energy whenever the search jumps to an unrelated structure. A real change of electronic state at a given structure shows against its single point, and is then listed as a doubt."}, "known_errors": ["This sort of step hasn't been checked against measurements on surfaces.", "A search with twice the effort and another seed led DFT to a highest saddle or a product over 0.1 eV lower in 8 of 28 repeated cases (by up to 1.19 eV), and to another sort of outcome in 3. On bare oxides alone, it found a lower one in 4 of 7. A finer k-mesh changed 14 cases' energies by 0.003 eV on average (0.4% of their mean size), and by at most 0.01.", "Molecules and crystals passed our check of the changes between like cases, against measured or tabulated enthalpies, which include the vibrations that these energies lack. r²SCAN+rVV10's mean errors, with their shares of the enthalpies' mean size, were 0.17 eV (5%) for 19 sublimations of halides, 0.10 eV (9%) for 13 gaseous dimers and adducts, 0.31 eV (33%) for 9 gas reactions that each exchange two to four F for Cl (half of it from InF₃ alone) and 0.33 eV (35%) for 4 reactions that form gaseous acetylacetonates. In the first two groups its values mostly lie above the enthalpies. On r²SCAN+rVV10's structures the four shares were 4, 8, 50 and 52% in HSE06-D3(BJ); 11, 10, 39 and 46% in rev-vdW-DF2; 43, 42, 41 and 53% in RPBE; 4, 5, 35 and 24% in ωB97M-V.", "Energies are electronic ones, extrapolated to no smearing, with no zero-point, thermal or entropy terms and no spin–orbit coupling. They hold for this slab and coverage, and the slab's size wasn't varied for this case.", "Products in which the halogen has also taken the site of one of the surface's O weren't sought, so the series leave out the few that turned up. "], "reacting_bonds": {"site_and_mechanism": "C goes to a bridging O of the same Hf atom", "bonds_to_form": ["F112–Hf99", "C109–O106"], "bonds_to_break": ["C109–F112"], "bonds_free_to_break_or_stay": ["O106–Hf99"]}, "outcome": "One saddle was found on the path.", "values": [{"quantity": "barrier", "definition": "The energy of the saddle less that of the adsorbed complex. The path itself starts 0.12 eV above the latter, and no barrier between those two was calculated.", "eV": {"r²SCAN+rVV10": 2.0, "HSE06-D3(BJ)": 2.26, "rev-vdW-DF2": 1.84, "RPBE": 1.98, "ωB97M-V": 2.27}, "agreement": "The slab's 4 methods with dispersion span 0.43 eV, or 21% of r²SCAN+rVV10's value.", "zero_point_term_to_add_eV": {"r²SCAN+rVV10": -0.05}}, {"quantity": "saddle's energy from the gas", "definition": "The energy of the saddle less that of the reactants apart. It's negative where the saddle lies below the gas's level.", "eV": {"r²SCAN+rVV10": 1.57, "HSE06-D3(BJ)": 1.98, "rev-vdW-DF2": 1.58, "RPBE": 2.26, "ωB97M-V": 1.85}, "agreement": "The slab's 4 methods with dispersion agree on the sign, and span 0.41 eV, or 26% of r²SCAN+rVV10's value. RPBE, without dispersion, has the same sign as r²SCAN+rVV10.", "zero_point_term_to_add_eV": {"r²SCAN+rVV10": -0.03}}, {"quantity": "reverse barrier", "definition": "The energy of the saddle less that of the path's end.", "eV": {"r²SCAN+rVV10": 3.79, "HSE06-D3(BJ)": 4.05, "rev-vdW-DF2": 3.47, "RPBE": 3.33, "ωB97M-V": 4.09}, "agreement": "The slab's 4 methods with dispersion span 0.62 eV, or 16% of r²SCAN+rVV10's value.", "zero_point_term_to_add_eV": {"r²SCAN+rVV10": -0.06}}, {"quantity": "largest rise", "definition": "Each method's own largest rise from one state to a later one, between the reactants and the products, among the states that it calculated. In r²SCAN+rVV10 it's from the adsorbed complex to the saddle.", "eV": {"r²SCAN+rVV10": 2.0, "HSE06-D3(BJ)": 2.26, "rev-vdW-DF2": 1.84, "RPBE": 2.26, "ωB97M-V": 2.27}, "agreement": "The slab's 4 methods with dispersion span 0.43 eV, or 21% of r²SCAN+rVV10's value.", "zero_point_term_to_add_eV": {"r²SCAN+rVV10": -0.05}}, {"quantity": "adsorption energy", "definition": "The energy of the adsorbed complex less that of the reactants apart. It's negative where the gas binds, before it reacts. Only places near the reacting sites were searched.", "eV": {"r²SCAN+rVV10": -0.43, "HSE06-D3(BJ)": -0.28, "rev-vdW-DF2": -0.25, "RPBE": 0.28, "ωB97M-V": -0.42}, "agreement": "The slab's 4 methods with dispersion agree on the sign, and span 0.18 eV, or 42% of r²SCAN+rVV10's value. RPBE, without dispersion, has the opposite sign to r²SCAN+rVV10.", "zero_point_term_to_add_eV": {"r²SCAN+rVV10": 0.02}}, {"quantity": "reaction energy", "definition": "The energy of the path's end less that of the reactants apart. It's negative where the step releases energy. The product is the minimum in which this path ends, and may not be the lowest.", "eV": {"r²SCAN+rVV10": -2.22, "HSE06-D3(BJ)": -2.07, "rev-vdW-DF2": -1.89, "RPBE": -1.07, "ωB97M-V": -2.24}, "agreement": "The slab's 4 methods with dispersion agree on the sign, and span 0.35 eV, or 16% of r²SCAN+rVV10's value. RPBE, without dispersion, has the same sign as r²SCAN+rVV10.", "zero_point_term_to_add_eV": {"r²SCAN+rVV10": 0.03}}, {"quantity": "reaction energy to the lowest product found", "definition": "The same equation's energy, to the lowest product of a separate search over sites and conformers, which a learned potential proposed and DFT relaxed. No path to that product was calculated. This case's series take this value. Its route or site: C goes to a bridging O of the same Hf atom. In it Hf99 is bonded to O78, O75, O102, O105, O96, O106, F112 and F113; O106 is bonded to C109, Hf82 and Hf99; C109 is bonded to O106, F111, F110 and F112; F113 is bonded to Hf89 and Hf99. In that product the ligand is mainly on another metal atom than the reacting one.", "eV": {"r²SCAN+rVV10": -2.68, "HSE06-D3(BJ)": -2.42, "rev-vdW-DF2": -2.33, "RPBE": -1.38, "ωB97M-V": -2.74}, "agreement": "The slab's 4 methods with dispersion agree on the sign, and span 0.41 eV, or 15% of r²SCAN+rVV10's value. RPBE, without dispersion, has the same sign as r²SCAN+rVV10."}], "rate_constants": {"about": "log₁₀ of rates in s⁻¹ over one saddle at one site, by harmonic transition-state theory. Each takes its method's energies, and r²SCAN+rVV10's quantum vibrations of the atoms that the zero-point terms cover, with those under 50 cm⁻¹ raised to that. The spread is that of the methods with dispersion. It isn't the whole error, since tunnelling, other paths, anharmonic motion and the other atoms' entropy are left out. None is given where a barrier is too low for the theory, or from a molecule that the method binds by under 3kT. They haven't been checked against measurements, and aren't rates of growth or etching.", "tables": [{"of": "From the gas over the saddle. It's for a free site and an ideal gas at 1 Torr, and holds while adsorbed molecules mostly desorb again. None is given where they would mostly fill the site.", "rates": [{"celsius": 150, "log10_per_second": {"r²SCAN+rVV10": -17.0, "HSE06-D3(BJ)": -21.8, "rev-vdW-DF2": -17.1, "RPBE": -25.2, "ωB97M-V": -20.3}, "spread_in_decades": 4.8}, {"celsius": 250, "log10_per_second": {"r²SCAN+rVV10": -13.3, "HSE06-D3(BJ)": -17.2, "rev-vdW-DF2": -13.4, "RPBE": -19.9, "ωB97M-V": -16.0}, "spread_in_decades": 3.9}, {"celsius": 350, "log10_per_second": {"r²SCAN+rVV10": -10.8, "HSE06-D3(BJ)": -14.0, "rev-vdW-DF2": -10.9, "RPBE": -16.3, "ωB97M-V": -13.0}, "spread_in_decades": 3.2}]}, {"of": "From the adsorbed complex over the saddle. The molecule can desorb instead, so this doesn't rank gases by how readily they react.", "rates": [{"celsius": 150, "log10_per_second": {"r²SCAN+rVV10": -11.2, "HSE06-D3(BJ)": -14.2, "rev-vdW-DF2": -9.2, "RPBE": null, "ωB97M-V": -14.3}, "spread_in_decades": 5.1}, {"celsius": 250, "log10_per_second": {"r²SCAN+rVV10": -6.7, "HSE06-D3(BJ)": -9.2, "rev-vdW-DF2": -5.1, "RPBE": null, "ωB97M-V": -9.2}, "spread_in_decades": 4.1}, {"celsius": 350, "log10_per_second": {"r²SCAN+rVV10": -3.7, "HSE06-D3(BJ)": -5.7, "rev-vdW-DF2": -2.3, "RPBE": null, "ωB97M-V": -5.8}, "spread_in_decades": 3.5}]}, {"of": "Backwards from the path's end over the saddle.", "rates": [{"celsius": 150, "log10_per_second": {"r²SCAN+rVV10": -31.6, "HSE06-D3(BJ)": -34.6, "rev-vdW-DF2": -27.8, "RPBE": -26.1, "ωB97M-V": -35.1}, "spread_in_decades": 7.3}, {"celsius": 250, "log10_per_second": {"r²SCAN+rVV10": -23.0, "HSE06-D3(BJ)": -25.5, "rev-vdW-DF2": -19.9, "RPBE": -18.5, "ωB97M-V": -25.8}, "spread_in_decades": 5.9}, {"celsius": 350, "log10_per_second": {"r²SCAN+rVV10": -17.2, "HSE06-D3(BJ)": -19.2, "rev-vdW-DF2": -14.6, "RPBE": -13.4, "ωB97M-V": -19.6}, "spread_in_decades": 5.0}]}]}, "states": {"about": "All of these are r²SCAN+rVV10's, unless a key names another method. An atom's number is its place in the cell, and a bonded neighbour is any atom within about 1.3 times the sum of the covalent radii, which at a saddle can be a mere contact. Energies count from the surface before the step, with any arriving gas far away. An imaginary wavenumber is from DFT's curvature along a direction that the optimiser's model gave, so its size is a lower limit. Stiff vibrations are the harmonic ones above 1300 cm⁻¹, of the atoms around the reacting bonds alone. A slab's gap and edges are those of the whole thin slab at its k-points, surface states and underside included, so they aren't the material's own. Where a molecule has no bound empty level, its LUMO is a state of its box. The dipole is the whole cell's, and is positive where its positive end is on top.", "in_order": [{"state": "the surface before the step", "is": "a minimum", "lengths_Å": {"O106–Hf99": 1.97}, "bonded_neighbours_Å": {"Hf99": "O106 1.97, O75 1.99, O96 2.11, O78 2.24, O102 2.25, O105 2.26", "O106": "Hf82 1.97, Hf99 1.97"}, "bader_charges_e": {"Hf99": 2.69, "O106": -1.25}, "gap_eV": {"r²SCAN+rVV10": 4.56, "HSE06-D3(BJ)": 5.67}, "band_edges_from_the_vacuum_eV": {"r²SCAN+rVV10": {"highest_filled": -6.86, "lowest_empty": -2.3}, "HSE06-D3(BJ)": {"highest_filled": -7.54, "lowest_empty": -1.87}}, "dipole_e_Å": 0.0}, {"state": "the arriving gas", "is": "a molecule of CF₄", "lengths_Å": {"C109–F112": 1.32}, "bonded_neighbours_Å": {"C109": "F113 1.32, F112 1.32, F111 1.32, F110 1.32", "F112": "C109 1.32"}, "bader_charges_e": {"C109": 2.66, "F112": -0.67}, "homo_lumo_gap_eV": {"r²SCAN+rVV10": 10.79, "HSE06-D3(BJ)": 11.87}}, {"state": "the adsorbed complex", "is": "a minimum off the path, the lowest that was found with the gas whole, which may lie at another site", "energy_eV": -0.43, "lengths_Å": {"C109–F112": 1.33, "F110–Hf91": 2.62, "F112–Hf89": 2.92}, "bonded_neighbours_Å": {"Hf89": "O94 2.05, O68 2.09, O80 2.11, O78 2.11, O102 2.11, O87 2.13", "Hf91": "O70 2.01, O103 2.08, O87 2.10, O94 2.15, O79 2.22, O101 2.23, F110 2.62", "C109": "F111 1.31, F113 1.31, F112 1.33, F110 1.35", "F110": "C109 1.35, Hf91 2.62", "F112": "C109 1.33"}, "bader_charges_e": {"Hf89": 2.69, "Hf91": 2.71, "C109": 2.66, "F110": -0.68, "F112": -0.68, "sum over the atoms from the gas": -0.02}, "gap_eV": {"r²SCAN+rVV10": 4.55, "HSE06-D3(BJ)": 5.68}, "dipole_e_Å": 0.19, "other_bonds_since_the_reactants": "Hf91–F110 formed"}, {"state": "the path's start", "is": "a minimum", "energy_eV": -0.31, "lengths_Å": {"F112–Hf99": 2.62, "C109–O106": 3.11, "C109–F112": 1.36, "O106–Hf99": 1.97}}, {"state": "the saddle", "is": "a saddle", "energy_eV": 1.57, "lengths_Å": {"F112–Hf99": 2.08, "C109–O106": 2.02, "C109–F112": 1.88, "O106–Hf99": 2.07}, "angles_deg": {"C109–F112–Hf99": 112, "O106–Hf99–F112": 68, "F112–C109–O106": 73, "Hf99–O106–C109": 107}, "imaginary_wavenumber_per_cm": 360, "stiff_vibrations_per_cm": [1319], "bonded_neighbours_Å": {"Hf99": "O106 2.07, O75 2.07, O96 2.10, O78 2.22, O105 2.22, O102 2.29, F112 2.08", "O106": "Hf82 2.00, Hf99 2.07", "C109": "F110 1.30, F111 1.31, F113 1.32", "F112": "Hf99 2.08"}, "bader_charges_e": {"Hf99": 2.76, "O106": -1.16, "C109": 2.39, "F112": -0.63, "sum over the atoms from the gas": -0.19}, "gap_eV": {"r²SCAN+rVV10": 3.05, "HSE06-D3(BJ)": 4.18}, "dipole_e_Å": 0.02}, {"state": "the path's end", "is": "a minimum", "energy_eV": -2.22, "lengths_Å": {"F112–Hf99": 1.92, "C109–O106": 1.32, "C109–F112": 2.84, "O106–Hf99": 2.31}, "bonded_neighbours_Å": {"Hf99": "F112 1.92, O96 2.11, O78 2.16, O75 2.17, O105 2.17, O102 2.29, O106 2.31", "O106": "C109 1.32, Hf82 2.17, Hf99 2.31", "C109": "O106 1.32, F113 1.33, F110 1.35, F111 1.37", "F112": "Hf99 1.92"}, "bader_charges_e": {"Hf99": 2.77, "O106": -1.3, "C109": 2.53, "F112": -0.71, "sum over the atoms from the gas": -0.2}, "gap_eV": {"r²SCAN+rVV10": 4.55, "HSE06-D3(BJ)": 5.69}, "dipole_e_Å": -0.48}]}, "structures": {"about": "Positions in Å of the reacting groups and the atoms that hold them, with the vacuum along +z. The minima and saddles are r²SCAN+rVV10's. The slab is periodic in its plane, so two bonded atoms may be printed a cell apart.", "the path's start": "O75 -0.27 2.71 12.29; O78 -3.04 3.57 12.63; Hf82 1.41 1.78 13.34; O96 0.09 5.15 13.84; Hf99 -1.19 3.47 13.90; O102 -2.40 1.58 14.22; O105 -2.34 5.38 14.31; O106 0.35 2.60 14.78; C109 -1.22 2.85 17.45; F110 -1.18 1.58 17.13; F111 -0.02 3.31 17.67; F112 -1.79 3.55 16.44; F113 -1.97 3.01 18.52", "the saddle": "O75 -0.26 2.66 12.33; O78 -3.04 3.56 12.65; Hf82 1.44 1.74 13.28; O96 0.08 5.14 13.81; Hf99 -1.24 3.51 13.95; O102 -2.40 1.55 14.20; O105 -2.35 5.40 14.29; O106 0.42 2.59 14.77; C109 0.11 2.49 16.77; F110 -0.18 1.24 16.63; F111 1.37 2.81 16.84; F112 -1.32 3.48 16.03; F113 -0.41 2.90 17.92", "the path's end": "O75 -0.23 2.64 12.39; O78 -3.03 3.58 12.66; Hf82 1.50 1.69 13.19; O96 0.09 5.09 13.88; Hf99 -1.34 3.56 14.00; O102 -2.38 1.52 14.09; O105 -2.36 5.46 14.23; O106 0.46 2.46 14.93; C109 0.45 1.83 16.10; F110 -0.64 1.05 16.28; F111 1.51 0.96 16.20; F112 -1.85 3.47 15.85; F113 0.54 2.66 17.14"}, "run_times": ["search for a molecule's low forms with the learned potential OrbMol-v2 (5 atoms): 15 s on 8 vCPUs (AMD EPYC).", "search for the step's paths with the learned potential PET-MAD and D3(BJ) (113 atoms): 3,606 s on 16 vCPUs (AMD EPYC).", "r²SCAN+rVV10 relaxation, with the learned potential PET-MAD choosing the steps, 7 runs (108 to 113 atoms): 38 to 178 s each on 16 vCPUs (AMD EPYC, Intel Xeon).", "r²SCAN+rVV10 single point, with a search for lower electronic states, 10 runs (108 to 113 atoms): 93 to 356 s each on 16 vCPUs (AMD EPYC, Intel Xeon).", "r²SCAN+rVV10 relaxation of a molecule in the DFT code, with the learned potential PET-MAD choosing the steps (5 atoms): 14 s on 8 vCPUs (AMD EPYC).", "r²SCAN+rVV10 single point of a molecule in the DFT code, with a search for lower electronic states (5 atoms): 13 s on 8 vCPUs (AMD EPYC).", "r²SCAN+rVV10 search for saddles and their ends in the DFT code, with the learned potential PET-MAD choosing the steps (113 atoms): 1,142 s on 16 vCPUs (AMD EPYC).", "search for the lowest product with the learned potential PET-MAD and D3(BJ) (113 atoms): 379 s on 16 vCPUs (Intel Xeon).", "rev-vdW-DF2 single point, with a search for lower electronic states, 2 runs (108 to 113 atoms): 56 to 198 s each on 16 vCPUs (AMD EPYC, Intel Xeon).", "RPBE single point, with a search for lower electronic states, 2 runs (108 to 113 atoms): 41 to 58 s each on 16 vCPUs (AMD EPYC, Intel Xeon).", "HSE06-D3(BJ) single point, with a search for lower electronic states (113 atoms): 483 s on 16 vCPUs (AMD EPYC).", "ωB97M-V single point, with a search for lower electronic states (113 atoms): 3,152 s on 16 vCPUs (Intel Xeon).", "rev-vdW-DF2 single point of a molecule in the DFT code, with a search for lower electronic states (5 atoms): 12 s on 8 vCPUs (AMD EPYC).", "RPBE single point of a molecule in the DFT code, with a search for lower electronic states (5 atoms): 7 s on 8 vCPUs (AMD EPYC).", "HSE06-D3(BJ) single point of a molecule in the DFT code, with a search for lower electronic states (5 atoms): 15 s on 8 vCPUs (AMD EPYC).", "ωB97M-V single point of a molecule in the DFT code, with a search for lower electronic states (5 atoms): 33 s on 8 vCPUs (AMD EPYC).", "HSE06-D3(BJ) single point, with a search for lower electronic states (108 atoms): 24 s on one H100.", "ωB97M-V single point, with a search for lower electronic states (108 atoms): 42 s on one H200.", "rev-vdW-DF2 single points on 3 structures in the DFT code, with a search for lower electronic states (113 atoms): 137 s on 16 vCPUs (AMD EPYC).", "RPBE single points on 3 structures in the DFT code, with a search for lower electronic states (113 atoms): 214 s on 16 vCPUs (Intel Xeon).", "HSE06-D3(BJ) single points on 3 structures in the DFT code, with a search for lower electronic states (113 atoms): 2,241 s on 16 vCPUs (Intel Xeon).", "ωB97M-V single points on 3 structures in the DFT code, with a search for lower electronic states (113 atoms): 14,702 s on 16 vCPUs (Intel Xeon).", "r²SCAN+rVV10 force constants by finite differences in the DFT code, 4 runs (108 to 113 atoms): 394 to 1,921 s each on 16 vCPUs (AMD EPYC, Intel Xeon).", "r²SCAN+rVV10 force constants by finite differences in the DFT code (5 atoms): 62 s on 8 vCPUs (AMD EPYC)."]}